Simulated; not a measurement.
{"formula": "HfSe2", "space_group": "P-3m1", "property": "core-level binding energy in X-ray photoemission", "of": {"line": "Se 3d5/2"}, "method": {"name": "HSE06 without the valence electrons' spin–orbit coupling, with a core electron taken out of one atom in a supercell of 36 atoms, and the valence electrons relaxed (ΔSCF)", "program": "dft", "known_error": "In our tests without moments, this calculation in HSE06 put 15 measured lines of elements past Ti too low by 0.4 to 2.8 eV, so only differences between one element's crystals should be set against measurements."}, "notes": ["The hole leaves the supercell charged. The DFT code adds 0.24 eV for its periodic images, with the electrons' permittivity of 5.9 to 11.3 that it gives in r²SCAN.", "Counted from the valence band's top, an energy tells as much of that top as of the atom's charge, and a spectrum that is counted from the Fermi level would lie higher.", "The energies are the calculation's own, with no measured line to set their scale. In the supercell, the DFT code's search for a lower state of the electrons was off. Satellites, vibrations and surfaces are left out.", "The remaining notes are on the crystal's structure and ground state.", "With spin–orbit coupling a gap in r²SCAN+rVV10 is usually too narrow, so it needn't be nearer the real one than the gap without."], "caution": "The crystal's structure or ground state is in some doubt; see the notes after the results.", "values": {"binding_energy_from_the_valence_band_top_eV": 52.6, "counted_from": "the valence band's top"}, "structure": {"cell": {"a": 3.752, "c": 6.207}, "sites": [["Hf", "1a", 0, 0, 0], ["Se", "2d", "1/3", "2/3", 0.2511]], "relaxed_in": "r²SCAN+rVV10", "starting_structure": "a calculated one from the Materials Project"}, "ground_state": {"method": "r²SCAN+rVV10", "program": "dft", "energy_above_hull_meV_per_atom": 0, "magnetic_order": "none"}, "notes_on_the_results": {"notes": ["The same calculation in plain r²SCAN gives 53.76 eV. Part of that difference is the core's own, and alike in all of the element's crystals.", "The remaining notes are on the crystal's structure and ground state.", "At its size, the gap in r²SCAN+rVV10 is typically 20 to 40% too narrow, by our tests, and can be under half the real one."]}, "run_times": {"this_property": ["HSE06 single point (3 atoms, 144 k-points): 8 s on 16 vCPUs (AMD EPYC).", "r²SCAN DFPT permittivity and Born charges with their ground state (3 atoms, 450 k-points, 1,944-point k-mesh for the density and further k-points of its own for the field's response): 70 s on 4 vCPUs (AMD EPYC).", "pydefect, image-charge correction: 2 s on 4 vCPUs (Intel Xeon).", "HSE06 ΔSCF core-level binding energy from a ground state and a spin-polarised core-hole run (36 atoms, 12 k-points): 63 min on 32 vCPUs (AMD EPYC).", "r²SCAN+rVV10 single point (3 atoms, 144 k-points): 8 s on 4 vCPUs (AMD EPYC).", "r²SCAN single point (3 atoms, 144 k-points): 9 s on 4 vCPUs (AMD EPYC).", "r²SCAN ΔSCF core-level binding energy from a ground state and a spin-polarised core-hole run (36 atoms, 12 k-points): 2.1 min on 16 vCPUs (AMD EPYC).", "Together these used 34 vCPU-hours."]}}